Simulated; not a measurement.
{"formula": "Sr2Ca3Bi4", "space_group": "P2_1/c", "property": "band gap", "method": {"name": "HSE06, without phonons or spin–orbit coupling, but for the values that name the coupling", "program": "dft", "known_error": "In our tests on 27 semiconductors to which it gave under 1 eV, HSE06 missed the measured gap by 0.2 eV on average."}, "notes": ["HSE06's band edges were sought on its k-mesh, at points where the ground state's bands lie at or near their edges, and where its own levels pointed to a narrower gap. So a place that symmetry doesn't fix is usually taken from those bands, and is only rough.", "The change that spin–orbit coupling makes to the gap is from HSE06 made self-consistent with it.", "In our tests on 16 gaps under 4 eV, HSE06 with the coupling was 0.2 eV narrower than measured on average, and it can be 1 eV narrower in an ionic crystal.", "Coordinates of k are in the reciprocal axes of the conventional cell."], "caution": "Some of these results are doubtful; see the notes after them.", "structure": {"cell": {"a": 9.059, "b": 8.549, "c": 8.477, "beta": 113.03}, "sites": [["Sr", "4e", 0.3182, 0.1848, 0.4528], ["Ca", "2a", 0, 0, 0], ["Ca", "4e", 0.2765, 0.6497, 0.2803], ["Bi", "4e", 0.0033, 0.1284, 0.6275], ["Bi", "4e", 0.4015, 0.5413, 0.676]], "relaxed_in": "r²SCAN+rVV10", "starting_structure": "a calculated one from the Alexandria database"}, "values": {"band_gap_eV": 0.22, "gap_type": "indirect", "valence_top_at": "near k = (0, 0, 0.33)", "conduction_bottom_at": "near k = (0.36, 0, −0.47)", "least_direct_gap_eV": 0.34, "least_direct_gap_at": "near k = (0.04, 0, −0.42)", "band_gap_with_spin_orbit_eV": 0.16, "least_direct_gap_with_spin_orbit_eV": 0.24}, "ground_state": {"method": "r²SCAN+rVV10", "program": "dft", "energy_above_hull_meV_per_atom": 0, "band_gap_eV": 0.06, "band_gap_with_spin_orbit_eV": 0.0, "magnetic_order": "none"}, "notes_on_the_results": {"notes": ["At their nearest, the two edges' k-points lie 0.25 Å⁻¹ apart.", "In so narrow a gap the coupling may have inverted the bands, which this calculation doesn't check.", "The remaining notes are on the crystal's structure and ground state.", "Spin–orbit coupling takes the ground state's density of states at the Fermi level from 0.00 to 0.17 per eV per atom."]}, "run_times": {"this_property": ["HSE06 single point with band energies, 6 runs (18 atoms): from 34 s (20 k-points, bands at 10 k-points) to 65 s (3×3×3 k-mesh, bands at 14 k-points) on 32 vCPUs (AMD EPYC), summing to 4.2 min.", "HSE06 single point with band energies, 4 runs (18 atoms, 6 k-points): from 38 s (bands at 10 k-points) to 67 s (bands at 11 k-points) on 16 vCPUs (AMD EPYC), summing to 3.4 min.", "HSE06+SOC single point with band energies, 3 runs (18 atoms, 20 k-points): from 5.9 min (bands at 4 k-points) to 11 min (bands at 9 k-points) on 16 vCPUs (AMD EPYC), summing to 26 min.", "Together these used 10 vCPU-hours."]}}